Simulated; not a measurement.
{"formula": "Bi2Sn3Te2S4", "space_group": "R-3m", "property": "band gap", "method": {"name": "HSE06, without phonons or spin–orbit coupling, but for the values that name the coupling", "program": "dft"}, "notes": ["The change that spin–orbit coupling makes to the gap is from HSE06 made self-consistent with it.", "The gap with the coupling is the one to compare with measurement.", "In our tests on 16 gaps under 4 eV, HSE06 with the coupling was 0.2 eV narrower than measured on average, and it can be 1 eV narrower in an ionic crystal.", "Coordinates of k are in the reciprocal axes of the conventional cell."], "caution": "Some of these results are doubtful; see the notes after them.", "structure": {"cell": {"a": 4.175, "c": 60.435}, "sites": [["Bi", "6c", 0, 0, 0.4437], ["Sn", "3a", 0, 0, 0], ["Sn", "6c", 0, 0, 0.2792], ["Te", "6c", 0, 0, 0.193], ["S", "6c", 0, 0, 0.0806], ["S", "6c", 0, 0, 0.3603]], "relaxed_in": "r²SCAN+rVV10", "starting_structure": "a calculated one, made by putting other elements into a structure from the Materials Project or the Crystallography Open Database and relaxing it with the learned potential PET-OMat"}, "values": {"band_gap_eV": 0.26, "gap_type": "direct", "valence_top_at": "zone-boundary point k = (0, 0, 1.5)", "conduction_bottom_at": "zone-boundary point k = (0, 0, 1.5)", "least_direct_gap_eV": 0.26, "band_gap_with_spin_orbit_eV": 0.08, "gap_type_with_spin_orbit": "indirect, but nearly direct", "least_direct_gap_with_spin_orbit_eV": 0.1}, "ground_state": {"method": "r²SCAN+rVV10", "program": "dft", "energy_above_hull_meV_per_atom": 55, "band_gap_eV": 0.09, "band_gap_with_spin_orbit_eV": 0.0, "magnetic_order": "none"}, "notes_on_the_results": {"notes": ["In so narrow a gap the coupling may have inverted the bands, which this calculation doesn't check."], "on_the_method": {"known_error": "In our tests on 27 semiconductors to which it gave under 1 eV, HSE06 missed the measured gap by 0.2 eV on average."}}, "run_times": {"this_property": ["HSE06 single point with band energies, 3 runs (11 atoms, 49 k-points): from 21 s (bands at 3 k-points) to 35 s (bands at 4 k-points) on 16 vCPUs (AMD EPYC), summing to 78 s.", "HSE06+SOC single point with band energies, 4 runs (11 atoms, 49 k-points): from 2.4 min to 2.9 min (both of those: bands at 3 k-points) on 32 vCPUs, summing to 11 min.", "Together these used 6.0 vCPU-hours."]}}